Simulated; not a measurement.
{"formula": "Ca3Ir4Ge4", "space_group": "Immm", "property": "Bader charges", "method": {"name": "r²SCAN, with Bader's analysis of the density", "program": "our DFT code", "known_error": "In our tests on over 100 crystals, our DFT code's and VASP's mean charges of an element differed by 0.01 e in the median, and by about 0.3 e at most, in perchlorates, where our DFT code's match a calculation with all the electrons."}, "notes": ["Sites are numbered by element in the order of the structure's list, and are given only where an element's atoms differ by 0.05 e or more.", "A Bader charge is not an oxidation state: in a salt it's usually smaller, and in an alloy it also counts how the atoms share the space.", "Our own script averages the atoms' charges, and gives any maximum of the density on a bond between two like atoms of a non-metal or metalloid to those atoms.", "Electrons between the atoms, as in an electride, count as an atom's unless the density has a maximum there.", "The values leave out spin–orbit coupling."], "structure": {"cell": {"a": 4.099, "b": 4.191, "c": 25.069}, "sites": [["Ca", "2a", 0, 0, 0], ["Ca", "4j", 0.5, 0, 0.146], ["Ir", "4i", 0, 0, 0.2494], ["Ir", "4j", 0.5, 0, 0.4006], ["Ge", "4i", 0, 0, 0.4493], ["Ge", "4j", 0.5, 0, 0.3033]], "relaxed_in": "r²SCAN", "starting_structure": "a calculated one from the Alexandria database"}, "values": {"mean_charges_e": {"Ca": 1.44, "Ir": -1.09, "Ge": 0.01}, "charges_of_unlike_sites_e": {"Ir1": -0.83, "Ir2": -1.35, "Ge1": -0.3, "Ge2": 0.32}, "mean_basin_volumes_Å3": {"Ca": 13.3, "Ir": 25.1, "Ge": 18.7}}, "ground_state": {"method": "r²SCAN", "program": "our DFT code", "energy_above_hull_meV_per_atom": 44, "magnetic_order": "none"}, "notes_on_the_results": {"notes": ["The remaining notes are on the crystal's structure and ground state.", "The crystal lies 44 meV per atom above another structure of this formula, one from the Materials Project in space group I-43m."]}, "run_times": {"this_property": ["Our DFT code, r²SCAN single point with Bader charges (11 atoms, 392 k-points): 92 s on 4 vCPUs (Intel Xeon)."]}}